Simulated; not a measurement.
{"step": "Si–H → H in one of that atom's back bonds", "site": "a dangling bond on Si, backed by three Si (a centre of the Pb family)", "place": "0.8 Å into the Si from interface 1, Si(001) under Si₂N₂O", "stack": "Si₂N₂O on Si(001)", "series": ["the step X–H → H in one of that atom's back bonds (X is the site's own atom), at the dangling bonds in a stack of Si₂N₂O on Si(001)"], "model": "The clean cell has 244 atoms and is 11.5 × 11.5 Å in the plane. It repeats 18 Å of Si and 10 Å of amorphous Si₂N₂O, with no vacuum. In the plane the Si has r²SCAN's lattice constant (a = 5.444 Å). The film is one small, fully bonded network of about 2.9 g/cm³, which stands in for the glass. The channel's atoms with one, two and three bonds to O or N number 2, 6 and 1 at interface 1, and 2, 6 and 1 at interface 2. The cell is one of 48 networks that were annealed by switching bonds under a model of springs, with eight H atoms on chosen sorts of site. The learned potential PET-MAD relaxed the lowest, and r²SCAN chose among eight for a low energy, a clean gap, a small field in the channel and a usual density. The first choice broke bonds as it aged, and this is a later one. The cell was aged until 47 anneals and pushes with PET-MAD proposed nothing that r²SCAN put 0.01 eV lower. r²SCAN then relaxed its atoms and its period. A real interface has many local structures, and this is only one.", "method": "Plane-wave PAW DFT in our DFT code, with waves that fade out about a cutoff of 510 eV and end at 561, the one k-point (¼, ¼, ¼) and 0.01 eV of Gaussian smearing. A model of springs sketched routes for this step, with its possible partners and the sides from which they meet. A learned potential followed those, and proposed 2 routes. The meta-GGA r²SCAN took a single point at each one's top, and relaxed the ends of each, with all atoms free in a fixed lattice. It ran a climbing-image nudged elastic band of five inner images on 2 of them, and the one with about the lowest top is given, with a preference for the named bonds and for low ends. The screened hybrid HSE06 then relaxed that route's ends and band again. The values in the double range-separated hybrid HISS are single points on HSE06's structures. The values in the GGA RPBE are single points on r²SCAN's structures. The periodic images of each stage's fitted dipole are removed by this study's own model of layered dielectrics. Every functional's start, top and end were solved with a search for lower electronic states. This is one step at one site of one model, and another mechanism can be lower. The energies have no vibrations, tunnelling or temperature.", "known_errors": "Against 10 measured activation energies of H₂'s reaction with dangling bonds and of the H's loss, with zero-point terms, HSE06 was 0.35 eV off on average (16% of their size). That missed our marks, but beat predicting no change between like cases. The others' mean misses were: HISS 0.36 eV (17%), r²SCAN 0.39 eV (18%). At the Si and Ge of a channel, its barriers counted from H₂ in the gas were on average 0.33 eV too low (21%), and its energies to free an H atom 0.48 eV too high (18%). Some of the measured barriers count from H₂ dissolved in the oxide, which could move that first error by 0.1 eV (6%) either way. Those are all in Si, SiGe, SiC or SiO₂, and no other material's, passivant's or step's energy was checked. In 162 cases drawn at random, a wider search from another seed found a top over 0.1 eV lower in r²SCAN for 11, by up to 1.05 eV (65% of its barrier). In 124 cases, VASP's r²SCAN barrier on the same structures differed by 0.01 eV on average (0.9%).", "notes": ["In r²SCAN another route's end, with the products placed otherwise, lies 0.20 eV under this one's, so the barrier from there is that much higher."], "conventions": "The reaction energy is the end's less the start's. Each is this route's own local minimum, with the reactants or the products side by side, and their lowest form can lie well under it. Atoms keep their numbers in the clean stack, but for added ones and the site's own H, which follow those, and z runs across the layers. Each near atom is given in one periodic image, so a bond may cross the cell's edge. An IAO charge is an atom's charge in our DFT code's intrinsic atomic orbitals.", "bonds_in_HSE06": {"broken": ["Si106–Si115"], "formed": ["Si106–H245"]}, "barrier_eV": {"HSE06": 1.75, "HISS": 1.9, "r²SCAN": 1.68, "RPBE": 1.62}, "reverse_barrier_eV": {"HSE06": 0.05, "HISS": 0.09, "r²SCAN": 0.03, "RPBE": 0.03}, "reaction_energy_eV": {"HSE06": 1.7, "HISS": 1.81, "r²SCAN": 1.64, "RPBE": 1.58}, "agreement_of_the_functionals": {"spread_of_the_barrier": "0.28 eV, or 16% of HSE06's barrier", "all_give_the_reaction_energy_one_sign": true}, "paths": {"HSE06": {"distance_along_it_angstrom": [0.0, 0.38, 0.88, 1.34, 1.71, 2.18, 2.66], "uncorrected_energy_eV": [0.0, 0.05, 0.27, 0.71, 1.37, 1.75, 1.7], "lengths_angstrom": {"Si106–Si115": [2.44, 2.42, 2.4, 2.43, 2.66, 2.98, 3.24], "Si106–H245": [3.31, 3.13, 2.8, 2.38, 2.09, 1.81, 1.63]}}, "r²SCAN": {"distance_along_it_angstrom": [0.0, 0.43, 0.9, 1.34, 1.73, 2.19, 2.61], "uncorrected_energy_eV": [0.0, 0.07, 0.29, 0.7, 1.36, 1.68, 1.64], "lengths_angstrom": {"Si106–Si115": [2.44, 2.42, 2.4, 2.46, 2.7, 3.0, 3.22], "Si106–H245": [3.33, 3.11, 2.8, 2.41, 2.11, 1.83, 1.66]}}}, "hydrogen's_vibrations_in_r²SCAN": {"moving_atoms_with_all_others_held": ["H245"], "harmonic_modes_per_cm": {"start": [618, 687, 2203], "top": [382, 651, 1723], "end": [570, 736, 1502]}, "note": "The top's unstable mode needs atoms that are held here, so it isn't among these, and the top's zero-point term keeps a mode too many.", "zero_point_energy_to_add_eV": {"barrier": {"H": -0.047, "D": -0.033}, "reverse_barrier": {"H": -0.003, "D": -0.002}, "reaction_energy": {"H": -0.043, "D": -0.031}}}, "rates": {"about": "Estimates as (kT/h) exp(−barrier/kT), with any zero-point term above, and with no entropy or tunnelling. They are for atoms that already lie as at that end, so the supply of a reactant isn't in them. A barrier under 0.15 eV has none, nor has a path with no top between its ends, or an end that is held or that lies over a dip. The isotope ratio is from the harmonic partition functions of the modes above. An error of 0.1 eV is a factor of 18 at 125 °C, and of 6 at 400 °C.", "forward at 125 °C": {"log10_per_second": {"HSE06": -8.6, "HISS": -10.5, "r²SCAN": -7.8, "RPBE": -7.0}, "spread_in_decades": 3.5, "rate_over_that_with_D_for_every_moving_H": 1.4}, "forward at 400 °C": {"log10_per_second": {"HSE06": 0.4, "HISS": -0.7, "r²SCAN": 0.9, "RPBE": 1.4}, "spread_in_decades": 2.1, "rate_over_that_with_D_for_every_moving_H": 1.2}}, "electrons_in_HSE06": {"gap of Si, eV": 1.13, "start": {"iao_charges": {"H245": -0.1, "Si115": 0.1, "Si106": -0.05}}, "top": {"iao_charges": {"H245": -0.06, "Si115": -0.06, "Si106": 0.05}, "localised orbitals over the valence edge of Si": [{"eV": -0.03, "spin": "both", "filling": 1.0, "largest_shares": {"Si115": 0.25, "Si106": 0.07, "H245": 0.06, "Si116": 0.06}}]}, "end": {"iao_charges": {"H245": -0.1, "Si115": -0.04, "Si106": 0.13}, "localised orbitals over the valence edge of Si": [{"eV": -0.04, "spin": "both", "filling": 1.0, "largest_shares": {"Si115": 0.29, "Si118": 0.07, "Si116": 0.07, "Si100": 0.06}}, {"eV": 1.58, "spin": "both", "filling": 0.0, "largest_shares": {"Si115": 0.13, "Si106": 0.11, "H245": 0.06, "Si87": 0.03}}]}}, "ends_in_HSE06": {"start": [{"atom": "H245", "bonds_angstrom": {"Si115": 1.476}}, {"atom": "Si115", "bonds_angstrom": {"H245": 1.476, "Si100": 2.346, "Si106": 2.438, "Si118": 2.447}, "bond_angles_degrees": [99.5, 103.0, 109.3, 111.7, 113.0, 118.6]}, {"atom": "Si106", "bonds_angstrom": {"Si114": 2.346, "Si98": 2.373, "Si99": 2.388, "Si115": 2.438}, "bond_angles_degrees": [102.6, 102.8, 107.5, 109.6, 111.8, 122.6]}], "end": [{"atom": "H245", "bonds_angstrom": {"Si106": 1.634, "Si115": 1.69}, "bond_angles_degrees": [153.7]}, {"atom": "Si115", "bonds_angstrom": {"H245": 1.69, "Si100": 2.364, "Si118": 2.462}, "bond_angles_degrees": [97.1, 106.4, 106.7]}, {"atom": "Si106", "bonds_angstrom": {"H245": 1.634, "Si114": 2.341, "Si99": 2.348, "Si98": 2.359}, "bond_angles_degrees": [89.1, 108.4, 112.5, 113.6, 114.9, 116.0]}]}, "near_atoms_in_HSE06_angstrom": {"start": {"H245": [1.37, -0.17, 0.99], "Si115": [1.05, 0.9, 0.02], "Si106": [-0.86, 0.36, -1.39], "O236": [0.61, -2.53, 0.72], "N136": [-0.43, -0.52, 2.67], "Si114": [-2.78, 0.13, -0.06], "N137": [-2.37, 1.15, 1.33], "Si184": [-2.03, -0.27, 2.22], "Si190": [0.17, -2.07, 2.2], "N123": [-2.59, -1.34, 0.97], "Si100": [2.87, 0.66, -1.44], "Si99": [-0.94, -1.59, -2.76], "Si118": [1.09, 3.06, 1.17], "Si98": [-1.0, 2.25, -2.82], "N173": [-0.41, 3.63, 1.8], "O239": [1.45, -2.36, 3.15], "Si90": [0.98, -1.55, -4.11], "O237": [4.37, -0.04, 1.19], "O224": [1.37, -0.04, 4.49], "Si109": [4.67, 1.11, 0.04], "N138": [2.35, 3.51, 2.35], "Si189": [4.61, -1.33, 2.13], "Si87": [-2.96, -1.52, -4.03], "N161": [3.68, -1.04, 3.64], "Si86": [-2.93, 2.29, -4.18]}, "top, those over 0.1 Å from the start": {"H245": [0.0, 0.0, 0.0], "Si115": [1.3, 0.77, 0.39], "Si106": [-0.96, 0.34, -1.5]}, "end, those over 0.1 Å from the start": {"H245": [-0.05, 0.26, -0.28], "Si115": [1.37, 0.68, 0.53], "Si106": [-1.08, 0.29, -1.55], "Si100": [2.79, 0.67, -1.37], "Si99": [-0.98, -1.67, -2.83]}}, "other_routes_in_r²SCAN": ["Its top lies 0.04 eV over the given one's."], "run_times": ["r²SCAN relaxation in our DFT code (244 atoms): 43 s on 16 vCPUs (AMD EPYC).", "r²SCAN single point with a search for lower states in our DFT code, 5 runs (244 atoms): 87 to 440 s each on 16 vCPUs (AMD EPYC, Intel Xeon, Intel Xeon 6975P-C).", "sketches of the reaction's routes from a model of springs: 5 s on 2 vCPUs (AMD EPYC).", "searches for saddles and their ends with a learned potential, and not DFT (244 atoms): 12 s on one shared H100.", "r²SCAN single point in our DFT code, 2 runs (244 atoms): 34 to 56 s each on 16 vCPUs (AMD EPYC, Intel Xeon).", "r²SCAN relaxation of a reaction's end in our DFT code, 4 runs (244 atoms): 88 to 252 s each on 16 vCPUs (AMD EPYC, Intel Xeon).", "r²SCAN elastic band in our DFT code, 2 runs (244 atoms): 1,175 to 1,589 s each on 16 vCPUs (AMD EPYC, Intel Xeon).", "HSE06 relaxation in our DFT code (244 atoms): 251 s on 16 vCPUs (AMD EPYC).", "HSE06 single point with a search for lower states in our DFT code (244 atoms): 364 s on 32 vCPUs (AMD EPYC).", "HSE06 relaxation of a reaction's end in our DFT code (244 atoms): 261 s on 16 vCPUs (AMD EPYC).", "HSE06 relaxation of a reaction's end in our DFT code (244 atoms): 15 s on one H100.", "HSE06 elastic band in our DFT code (244 atoms): 73 s on one H100.", "HSE06 single point with a search for lower states in our DFT code, 4 runs (244 atoms): 33 to 44 s each on one H100.", "HISS single point with a search for lower states in our DFT code, 4 runs (244 atoms): 44 to 85 s each on one H100.", "HISS single point with a search for lower states in our DFT code (244 atoms): 365 s on 32 vCPUs (AMD EPYC).", "RPBE single point with a search for lower states in our DFT code, 5 runs (244 atoms): 56 to 154 s each on 16 vCPUs (AMD EPYC, Intel Xeon).", "r²SCAN displacements of hydrogen in our DFT code, 3 runs (244 atoms): 162 to 232 s each on 16 vCPUs (AMD EPYC, AMD EPYC 9755, Intel Xeon)."]}